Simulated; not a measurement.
{"material": "amorphous Ta₀.₉Sn₀.₁O₂.₄₅ on 4H-SiC", "family": "amorphous insulators on GaN and silicon carbide", "design": {"channel": "4H-SiC", "host": "Ta", "guest": "Sn", "share": 0.1, "nitrogen": 0}, "what": "one periodic stack of amorphous Ta₀.₉Sn₀.₁O₂.₄₅ and 4H-SiC(0001), with two interfaces", "formula": "Sn3Ta24C120H24O78Si120", "method": "Quenched from the melt with the learned potential PET-MAD, and partly relaxed in r²SCAN with the channel's inner planes held. The barriers use this stack's line-up, HSE06 edges for the channel, and dielectric-dependent PBE0 edges for the vibrating glass. The channel is two mirrored halves, whose backs are capped with hydrogen and face each other across a gap.", "check_against_measurements": {"summary": "Barriers for holes were compared with 18 photoemission values from three groups, mostly of simple oxides on GaN. A change of insulator within one group's values was 0.63 eV off, against 1.03 eV for predicting no change, but among the metal oxides alone it was hardly better than predicting no change. Barriers for electrons failed the same check (1.6 eV off, no better than no change), and oxynitrides, the interface's own dipole and the other properties are unchecked.", "properties": {"barrier for holes": {"bar": "missed, with an error in a change of 0.63 eV, where 0.5 was allowed and predicting no change gives 1.03", "least_change_taken_as_resolved": "0.65 eV"}}, "failed": {"barrier for electrons": "an error in a change of 1.63 eV, against a bar of 0.50 and 1.60 for predicting no change"}}, "known_limit": "Against 12 measured cases on GaN and SiC, ten of this method's conduction edges were within about 0.8 eV, as often high as low. MgO's was about 3 eV too low, and that of an oxide of Al and Ti 1.5 eV too high. So a change in the barrier for electrons between insulators was no better than predicting none.", "caveats": ["By our own rule, a cell is partly crystallised if its cations' strongest Bragg peak is over half a perfect crystal's. Glassy ones have 0.15 to 0.4 of it, and some lie between.", "The hybrid's gaps of these glasses can miss those of real films by about 2 eV either way. Silica's is 9.9 eV against a measured 8.9 (Afanas'ev and Stesmans, 2000), and MgO's barriers on GaN are 2.3 eV for holes and 0.1 for electrons, against a measured 1.2 and 2.8 (Supardan and colleagues, 2019)."], "quench_ps": 13.8, "partly_crystallised": false, "strongest_bragg_peak_of_the_cations": 0.213, "barriers_ev": {"electrons": 0.487, "holes": 2.027}, "r2scan_gap_at_one_k_point_ev": 2.104, "largest_force_left_ev_angstrom": 1.098, "structure_from_learned_potential": {"lattice_angstrom": [[9.228, 5.328, 0.0], [-9.228, 5.328, 0.0], [0.0, 0.0, 44.649]], "sites_fractional": [["Si", 0.0007, 0.5016, 0.6151], ["Si", 0.1647, 0.8316, 0.6141], ["Si", 0.9967, 0.0004, 0.6143], ["Si", 0.1706, 0.3329, 0.616], ["Si", 0.3283, 0.6683, 0.6152], ["Si", 0.3284, 0.162, 0.6113], ["Si", 0.4984, 0.5069, 0.613], ["Si", 0.6674, 0.8377, 0.6139], ["Si", 0.4987, 0.0022, 0.6134], ["Si", 0.6625, 0.3341, 0.613], ["Si", 0.8288, 0.664, 0.6151], ["Si", 0.8322, 0.1657, 0.6145], ["C", 0.164, 0.6662, 0.5988], ["C", 0.3321, 0.9978, 0.5982], ["C", 0.1637, 0.1658, 0.5994], ["C", 0.3304, 0.5014, 0.5999], ["C", 0.4988, 0.8347, 0.6004], ["C", 0.4964, 0.3351, 0.5991], ["C", 0.6669, 0.6703, 0.5992], ["C", 0.8325, 0.0015, 0.5987], ["C", 0.6666, 0.169, 0.5997], ["C", 0.8311, 0.4988, 0.5999], ["C", 0.9963, 0.8325, 0.6006], ["C", 0.0016, 0.3329, 0.6013], ["Si", 0.1661, 0.6664, 0.5577], ["Si", 0.3329, 0.9988, 0.557], ["Si", 0.1655, 0.1666, 0.5575], ["Si", 0.3321, 0.5001, 0.5579], ["Si", 0.4995, 0.8333, 0.558], ["Si", 0.4996, 0.334, 0.5573], ["Si", 0.6671, 0.6677, 0.5576], ["Si", 0.8333, 0.0002, 0.5574], ["Si", 0.667, 0.1672, 0.5576], ["Si", 0.8333, 0.5, 0.5579], ["Si", 0.999, 0.8329, 0.5582], ["Si", 0.0008, 0.3334, 0.5586], ["C", 0.1667, 0.5, 0.5434], ["C", 0.3333, 0.8333, 0.5434], ["C", 0.1667, 1.0, 0.5434], ["C", 0.3333, 0.3333, 0.5434], ["C", 0.5, 0.6667, 0.5434], ["C", 0.5, 0.1667, 0.5434], ["C", 0.6667, 0.5, 0.5434], ["C", 0.8333, 0.8333, 0.5434], ["C", 0.6667, 1.0, 0.5434], ["C", 0.8333, 0.3333, 0.5434], ["C", 0.0, 0.6667, 0.5434], ["C", 0.0, 0.1667, 0.5434], ["Si", 0.1667, 0.5, 0.501], ["Si", 0.3333, 0.8333, 0.501], ["Si", 0.1667, 1.0, 0.501], ["Si", 0.3333, 0.3333, 0.501], ["Si", 0.5, 0.6667, 0.501], ["Si", 0.5, 0.1667, 0.501], ["Si", 0.6667, 0.5, 0.501], ["Si", 0.8333, 0.8333, 0.501], ["Si", 0.6667, 1.0, 0.501], ["Si", 0.8333, 0.3333, 0.501], ["Si", 0.0, 0.6667, 0.501], ["Si", 0.0, 0.1667, 0.501], ["C", 0.1667, 0.6667, 0.4869], ["C", 0.3333, 0.0, 0.4869], ["C", 0.1667, 0.1667, 0.4869], ["C", 0.3333, 0.5, 0.4869], ["C", 0.5, 0.8333, 0.4869], ["C", 0.5, 0.3333, 0.4869], ["C", 0.6667, 0.6667, 0.4869], ["C", 0.8333, 0.0, 0.4869], ["C", 0.6667, 0.1667, 0.4869], ["C", 0.8333, 0.5, 0.4869], ["C", 0.0, 0.8333, 0.4869], ["C", 0.0, 0.3333, 0.4869], ["Si", 0.1667, 0.6667, 0.4446], ["Si", 0.3333, 0.0, 0.4446], ["Si", 0.1667, 0.1667, 0.4446], ["Si", 0.3333, 0.5, 0.4446], ["Si", 0.5, 0.8333, 0.4446], ["Si", 0.5, 0.3333, 0.4446], ["Si", 0.6667, 0.6667, 0.4446], ["Si", 0.8333, 0.0, 0.4446], ["Si", 0.6667, 0.1667, 0.4446], ["Si", 0.8333, 0.5, 0.4446], ["Si", 0.0, 0.8333, 0.4446], ["Si", 0.0, 0.3333, 0.4446], ["C", 1.0, 0.5, 0.4306], ["C", 0.1667, 0.8333, 0.4306], ["C", 0.0, 0.0, 0.4306], ["C", 0.1667, 0.3333, 0.4306], ["C", 0.3333, 0.6667, 0.4306], ["C", 0.3333, 0.1667, 0.4306], ["C", 0.5, 0.5, 0.4306], ["C", 0.6667, 0.8333, 0.4306], ["C", 0.5, 1.0, 0.4306], ["C", 0.6667, 0.3333, 0.4306], ["C", 0.8333, 0.6667, 0.4306], ["C", 0.8333, 0.1667, 0.4306], ["Si", 1.0, 0.5, 0.3882], ["Si", 0.1667, 0.8333, 0.3882], ["Si", 0.0, 0.0, 0.3882], ["Si", 0.1667, 0.3333, 0.3882], ["Si", 0.3333, 0.6667, 0.3882], ["Si", 0.3333, 0.1667, 0.3882], ["Si", 0.5, 0.5, 0.3882], ["Si", 0.6667, 0.8333, 0.3882], ["Si", 0.5, 1.0, 0.3882], ["Si", 0.6667, 0.3333, 0.3882], ["Si", 0.8333, 0.6667, 0.3882], ["Si", 0.8333, 0.1667, 0.3882], ["C", 0.1667, 0.6667, 0.3741], ["C", 0.3333, 0.0, 0.3741], ["C", 0.1667, 0.1667, 0.3741], ["C", 0.3333, 0.5, 0.3741], ["C", 0.5, 0.8333, 0.3741], ["C", 0.5, 0.3333, 0.3741], ["C", 0.6667, 0.6667, 0.3741], ["C", 0.8333, 0.0, 0.3741], ["C", 0.6667, 0.1667, 0.3741], ["C", 0.8333, 0.5, 0.3741], ["C", 0.0, 0.8333, 0.3741], ["C", 0.0, 0.3333, 0.3741], ["H", 0.1667, 0.6667, 0.3501], ["H", 0.3333, 0.0, 0.3501], ["H", 0.1667, 0.1667, 0.3501], ["H", 0.3333, 0.5, 0.3501], ["H", 0.5, 0.8333, 0.3501], ["H", 0.5, 0.3333, 0.3501], ["H", 0.6667, 0.6667, 0.3501], ["H", 0.8333, 0.0, 0.3501], ["H", 0.6667, 0.1667, 0.3501], ["H", 0.8333, 0.5, 0.3501], ["H", 0.0, 0.8333, 0.3501], ["H", 0.0, 0.3333, 0.3501], ["Si", 0.0061, 0.5022, 0.9987], ["Si", 0.1714, 0.8356, 0.0003], ["Si", 0.0055, 0.0041, 0.9991], ["Si", 0.1688, 0.3368, 0.0007], ["Si", 0.3359, 0.6715, 0.0007], ["Si", 0.3333, 0.1682, 0.0007], ["Si", 0.4982, 0.5022, 0.0025], ["Si", 0.6718, 0.8372, 0.9993], ["Si", 0.5036, 0.0024, 0.0005], ["Si", 0.665, 0.3332, 0.9993], ["Si", 0.8347, 0.6659, 0.9961], ["Si", 0.8334, 0.1692, 0.0001], ["C", 0.1686, 0.669, 0.0148], ["C", 0.3368, 0.0031, 0.0144], ["C", 0.1688, 0.1694, 0.0146], ["C", 0.3338, 0.5043, 0.0153], ["C", 0.5048, 0.8362, 0.0142], ["C", 0.5005, 0.3347, 0.0147], ["C", 0.6705, 0.6696, 0.0128], ["C", 0.8369, 0.0028, 0.0136], ["C", 0.6674, 0.1694, 0.0142], ["C", 0.835, 0.5006, 0.0119], ["C", 0.0006, 0.8329, 0.0125], ["C", 0.0001, 0.3339, 0.0141], ["Si", 0.1667, 0.6669, 0.0564], ["Si", 0.334, 0.0005, 0.0565], ["Si", 0.1668, 0.167, 0.0565], ["Si", 0.3331, 0.5008, 0.0569], ["Si", 0.501, 0.8337, 0.0564], ["Si", 0.5, 0.3331, 0.0566], ["Si", 0.6682, 0.6678, 0.0558], ["Si", 0.8341, 0.0005, 0.056], ["Si", 0.6667, 0.1674, 0.0564], ["Si", 0.8338, 0.5005, 0.0553], ["Si", 0.9995, 0.8325, 0.0554], ["Si", 0.9998, 0.3334, 0.0562], ["C", 0.1667, 0.5, 0.0704], ["C", 0.3333, 0.8333, 0.0704], ["C", 0.1667, 1.0, 0.0704], ["C", 0.3333, 0.3333, 0.0704], ["C", 0.5, 0.6667, 0.0704], ["C", 0.5, 0.1667, 0.0704], ["C", 0.6667, 0.5, 0.0704], ["C", 0.8333, 0.8333, 0.0704], ["C", 0.6667, 1.0, 0.0704], ["C", 0.8333, 0.3333, 0.0704], ["C", 0.0, 0.6667, 0.0704], ["C", 0.0, 0.1667, 0.0704], ["Si", 0.1667, 0.5, 0.1128], ["Si", 0.3333, 0.8333, 0.1128], ["Si", 0.1667, 1.0, 0.1128], ["Si", 0.3333, 0.3333, 0.1128], ["Si", 0.5, 0.6667, 0.1128], ["Si", 0.5, 0.1667, 0.1128], ["Si", 0.6667, 0.5, 0.1128], ["Si", 0.8333, 0.8333, 0.1128], ["Si", 0.6667, 1.0, 0.1128], ["Si", 0.8333, 0.3333, 0.1128], ["Si", 0.0, 0.6667, 0.1128], ["Si", 0.0, 0.1667, 0.1128], ["C", 0.1667, 0.6667, 0.1269], ["C", 0.3333, 0.0, 0.1269], ["C", 0.1667, 0.1667, 0.1269], ["C", 0.3333, 0.5, 0.1269], ["C", 0.5, 0.8333, 0.1269], ["C", 0.5, 0.3333, 0.1269], ["C", 0.6667, 0.6667, 0.1269], ["C", 0.8333, 0.0, 0.1269], ["C", 0.6667, 0.1667, 0.1269], ["C", 0.8333, 0.5, 0.1269], ["C", 0.0, 0.8333, 0.1269], ["C", 0.0, 0.3333, 0.1269], ["Si", 0.1667, 0.6667, 0.1692], ["Si", 0.3333, 0.0, 0.1692], ["Si", 0.1667, 0.1667, 0.1692], ["Si", 0.3333, 0.5, 0.1692], ["Si", 0.5, 0.8333, 0.1692], ["Si", 0.5, 0.3333, 0.1692], ["Si", 0.6667, 0.6667, 0.1692], ["Si", 0.8333, 0.0, 0.1692], ["Si", 0.6667, 0.1667, 0.1692], ["Si", 0.8333, 0.5, 0.1692], ["Si", 0.0, 0.8333, 0.1692], ["Si", 0.0, 0.3333, 0.1692], ["C", 1.0, 0.5, 0.1832], ["C", 0.1667, 0.8333, 0.1832], ["C", 0.0, 0.0, 0.1832], ["C", 0.1667, 0.3333, 0.1832], ["C", 0.3333, 0.6667, 0.1832], ["C", 0.3333, 0.1667, 0.1832], ["C", 0.5, 0.5, 0.1832], ["C", 0.6667, 0.8333, 0.1832], ["C", 0.5, 1.0, 0.1832], ["C", 0.6667, 0.3333, 0.1832], ["C", 0.8333, 0.6667, 0.1832], ["C", 0.8333, 0.1667, 0.1832], ["Si", 1.0, 0.5, 0.2256], ["Si", 0.1667, 0.8333, 0.2256], ["Si", 0.0, 0.0, 0.2256], ["Si", 0.1667, 0.3333, 0.2256], ["Si", 0.3333, 0.6667, 0.2256], ["Si", 0.3333, 0.1667, 0.2256], ["Si", 0.5, 0.5, 0.2256], ["Si", 0.6667, 0.8333, 0.2256], ["Si", 0.5, 1.0, 0.2256], ["Si", 0.6667, 0.3333, 0.2256], ["Si", 0.8333, 0.6667, 0.2256], ["Si", 0.8333, 0.1667, 0.2256], ["C", 0.1667, 0.6667, 0.2397], ["C", 0.3333, 0.0, 0.2397], ["C", 0.1667, 0.1667, 0.2397], ["C", 0.3333, 0.5, 0.2397], ["C", 0.5, 0.8333, 0.2397], ["C", 0.5, 0.3333, 0.2397], ["C", 0.6667, 0.6667, 0.2397], ["C", 0.8333, 0.0, 0.2397], ["C", 0.6667, 0.1667, 0.2397], ["C", 0.8333, 0.5, 0.2397], ["C", 0.0, 0.8333, 0.2397], ["C", 0.0, 0.3333, 0.2397], ["H", 0.1667, 0.6667, 0.2637], ["H", 0.3333, 0.0, 0.2637], ["H", 0.1667, 0.1667, 0.2637], ["H", 0.3333, 0.5, 0.2637], ["H", 0.5, 0.8333, 0.2637], ["H", 0.5, 0.3333, 0.2637], ["H", 0.6667, 0.6667, 0.2637], ["H", 0.8333, 0.0, 0.2637], ["H", 0.6667, 0.1667, 0.2637], ["H", 0.8333, 0.5, 0.2637], ["H", 0.0, 0.8333, 0.2637], ["H", 0.0, 0.3333, 0.2637], ["O", 0.5664, 0.8665, 0.794], ["O", 0.4238, 0.9719, 0.863], ["Ta", 0.2872, 0.2907, 0.7673], ["Ta", 0.6773, 0.7451, 0.8467], ["O", 0.4064, 0.1873, 0.752], ["Ta", 0.0356, 0.0037, 0.8208], ["O", 0.3341, 0.175, 0.9636], ["O", 0.0861, 0.1247, 0.9043], ["O", 0.4638, 0.7436, 0.7372], ["O", 0.7252, 0.5524, 0.7138], ["O", 0.2339, 0.8868, 0.7636], ["O", 0.7718, 0.4589, 0.8398], ["O", 0.0089, 0.1881, 0.6981], ["O", 0.6366, 0.3278, 0.65], ["Ta", 0.4646, 0.1499, 0.6747], ["O", 0.0313, 0.506, 0.9631], ["O", 0.6843, 0.8606, 0.6501], ["O", 0.9393, 0.3345, 0.8591], ["O", 0.6077, 0.2515, 0.7058], ["O", 0.6594, 0.3814, 0.7781], ["O", 0.3385, 0.4982, 0.9159], ["Ta", 0.5077, 0.366, 0.9407], ["O", 0.9727, 0.1094, 0.8439], ["Ta", 0.9199, 0.2001, 0.7378], ["Ta", 0.8414, 0.6661, 0.9147], ["O", 0.3223, 0.8469, 0.8154], ["O", 0.7797, 0.7399, 0.8801], ["O", 0.2224, 0.4841, 0.7034], ["Ta", 0.3842, 0.4211, 0.8805], ["O", 0.3978, 0.305, 0.8007], ["Ta", 0.335, 0.8461, 0.934], ["O", 0.1961, 0.8523, 0.9642], ["O", 0.5038, 0.5277, 0.6489], ["O", 0.8086, 0.158, 0.9637], ["O", 0.81, 0.6429, 0.651], ["Ta", 0.8416, 0.738, 0.7305], ["Ta", 0.5887, 0.3958, 0.819], ["O", 0.0043, 0.5062, 0.6508], ["O", 0.6848, 0.8536, 0.9618], ["O", 0.2986, 0.9775, 0.9136], ["O", 0.3231, 0.1395, 0.6471], ["O", 0.0391, 0.3602, 0.9111], ["Ta", 0.2311, 0.8876, 0.8491], ["Ta", 0.9498, 0.5088, 0.8551], ["O", 0.1132, 0.7085, 0.8647], ["O", 0.0447, 0.8687, 0.7216], ["Ta", 0.1776, 0.4935, 0.936], ["O", 0.424, 0.3181, 0.6863], ["Ta", 0.2333, 0.3161, 0.6943], ["O", 0.3216, 0.6728, 0.6507], ["O", 0.6458, 0.9049, 0.849], ["O", 0.6242, 0.5078, 0.9136], ["Ta", 0.6168, 0.2421, 0.7484], ["Ta", 0.0008, 0.2064, 0.8821], ["Ta", 0.3002, 0.5609, 0.7446], ["O", 0.1255, 0.1052, 0.785], ["Ta", 0.2339, 0.0029, 0.7332], ["O", 0.7492, 0.0271, 0.714], ["Ta", 0.8341, 0.0002, 0.6763], ["O", 0.8177, 0.8333, 0.697], ["O", 0.8247, 0.6539, 0.9593], ["O", 0.2036, 0.3418, 0.8649], ["O", 0.1641, 0.6109, 0.7582], ["O", 0.1074, 0.3168, 0.7534], ["O", 0.4856, 0.4924, 0.9661], ["O", 0.0339, 0.5648, 0.815], ["O", 0.6387, 0.3236, 0.9624], ["O", 0.7296, 0.7864, 0.7541], ["O", 0.3342, 0.6811, 0.9642], ["Sn", 0.6354, 0.4952, 0.6744], ["O", 0.8917, 0.5439, 0.8962], ["O", 0.5108, 0.9945, 0.9636], ["O", 0.8441, 0.851, 0.8192], ["O", 0.017, 0.0142, 0.9631], ["O", 0.4866, 0.35, 0.856], ["O", 0.6276, 0.586, 0.8176], ["O", 0.5166, 0.8951, 0.9148], ["O", 0.1942, 0.16, 0.7255], ["O", 0.3323, 0.4878, 0.7804], ["O", 0.8117, 0.0717, 0.9042], ["O", 0.9287, 0.6736, 0.7633], ["Ta", 0.5276, 0.9684, 0.8278], ["Ta", 0.0917, 0.7055, 0.7841], ["O", 0.9867, 0.0088, 0.6505], ["O", 0.4899, 0.6094, 0.8629], ["O", 0.1757, 0.0322, 0.8517], ["O", 0.1779, 0.3545, 0.9649], ["Ta", 0.6358, 0.9057, 0.7558], ["Sn", 0.1629, 0.0358, 0.9321], ["Sn", 0.1603, 0.6713, 0.6778], ["O", 0.3714, 0.4201, 0.7313], ["O", 0.5933, 0.1541, 0.8174], ["O", 0.2144, 0.6728, 0.9153], ["O", 0.8371, 0.0639, 0.768], ["Ta", 0.6901, 0.0005, 0.9369], ["O", 0.1947, 0.3254, 0.6523], ["O", 0.1668, 0.831, 0.6496], ["O", 0.5054, 0.0303, 0.6498], ["O", 0.8288, 0.3077, 0.7418], ["O", 0.5736, 0.0528, 0.7542], ["O", 0.8245, 0.1468, 0.6505], ["O", 0.3431, 0.9973, 0.7013], ["O", 0.009, 0.8384, 0.916], ["O", 0.3726, 0.2669, 0.9104], ["O", 0.0856, 0.843, 0.8138]]}, "structure_after_r2scan": {"lattice_angstrom": [[9.228, 5.328, 0.0], [-9.228, 5.328, 0.0], [0.0, 0.0, 44.649]], "sites_fractional": [["Si", 0.9993, 0.4969, 0.6136], ["Si", 0.1693, 0.8314, 0.6144], ["Si", 0.0001, 0.0033, 0.6143], ["Si", 0.1729, 0.3345, 0.6156], ["Si", 0.3384, 0.6673, 0.6131], ["Si", 0.3323, 0.1616, 0.6091], ["Si", 0.5036, 0.4996, 0.6151], ["Si", 0.67, 0.8368, 0.6137], ["Si", 0.5017, 0.0012, 0.6124], ["Si", 0.6645, 0.3305, 0.6112], ["Si", 0.8347, 0.6652, 0.6147], ["Si", 0.8333, 0.1657, 0.6132], ["C", 0.1674, 0.6643, 0.5998], ["C", 0.3331, 0.9943, 0.598], ["C", 0.1667, 0.1673, 0.5996], ["C", 0.3372, 0.4996, 0.6006], ["C", 0.5028, 0.8347, 0.5997], ["C", 0.4993, 0.3333, 0.5985], ["C", 0.6686, 0.6674, 0.6007], ["C", 0.8346, 0.0004, 0.5987], ["C", 0.6681, 0.1666, 0.5987], ["C", 0.8335, 0.4985, 0.5997], ["C", 0.0018, 0.8342, 0.6016], ["C", 0.0035, 0.3323, 0.6009], ["Si", 0.1668, 0.6662, 0.5575], ["Si", 0.3329, 0.9979, 0.5565], ["Si", 0.1658, 0.1671, 0.5573], ["Si", 0.3341, 0.4995, 0.5578], ["Si", 0.5006, 0.8338, 0.5573], ["Si", 0.4999, 0.3341, 0.5567], ["Si", 0.6669, 0.6669, 0.5579], ["Si", 0.8335, 0.9999, 0.5572], ["Si", 0.667, 0.1665, 0.5568], ["Si", 0.8335, 0.4999, 0.5573], ["Si", 0.0002, 0.8336, 0.5581], ["Si", 0.001, 0.3331, 0.5579], ["C", 0.1667, 0.5, 0.5434], ["C", 0.3333, 0.8333, 0.5434], ["C", 0.1667, 1.0, 0.5434], ["C", 0.3333, 0.3333, 0.5434], ["C", 0.5, 0.6667, 0.5434], ["C", 0.5, 0.1667, 0.5434], ["C", 0.6667, 0.5, 0.5434], ["C", 0.8333, 0.8333, 0.5434], ["C", 0.6667, 1.0, 0.5434], ["C", 0.8333, 0.3333, 0.5434], ["C", 0.0, 0.6667, 0.5434], ["C", 0.0, 0.1667, 0.5434], ["Si", 0.1667, 0.5, 0.501], ["Si", 0.3333, 0.8333, 0.501], ["Si", 0.1667, 1.0, 0.501], ["Si", 0.3333, 0.3333, 0.501], ["Si", 0.5, 0.6667, 0.501], ["Si", 0.5, 0.1667, 0.501], ["Si", 0.6667, 0.5, 0.501], ["Si", 0.8333, 0.8333, 0.501], ["Si", 0.6667, 1.0, 0.501], ["Si", 0.8333, 0.3333, 0.501], ["Si", 0.0, 0.6667, 0.501], ["Si", 0.0, 0.1667, 0.501], ["C", 0.1667, 0.6667, 0.4869], ["C", 0.3333, 0.0, 0.4869], ["C", 0.1667, 0.1667, 0.4869], ["C", 0.3333, 0.5, 0.4869], ["C", 0.5, 0.8333, 0.4869], ["C", 0.5, 0.3333, 0.4869], ["C", 0.6667, 0.6667, 0.4869], ["C", 0.8333, 0.0, 0.4869], ["C", 0.6667, 0.1667, 0.4869], ["C", 0.8333, 0.5, 0.4869], ["C", 0.0, 0.8333, 0.4869], ["C", 0.0, 0.3333, 0.4869], ["Si", 0.1667, 0.6667, 0.4446], ["Si", 0.3333, 0.0, 0.4446], ["Si", 0.1667, 0.1667, 0.4446], ["Si", 0.3333, 0.5, 0.4446], ["Si", 0.5, 0.8333, 0.4446], ["Si", 0.5, 0.3333, 0.4446], ["Si", 0.6667, 0.6667, 0.4446], ["Si", 0.8333, 0.0, 0.4446], ["Si", 0.6667, 0.1667, 0.4446], ["Si", 0.8333, 0.5, 0.4446], ["Si", 0.0, 0.8333, 0.4446], ["Si", 0.0, 0.3333, 0.4446], ["C", 1.0, 0.5, 0.4306], ["C", 0.1667, 0.8333, 0.4306], ["C", 0.0, 0.0, 0.4306], ["C", 0.1667, 0.3333, 0.4306], ["C", 0.3333, 0.6667, 0.4306], ["C", 0.3333, 0.1667, 0.4306], ["C", 0.5, 0.5, 0.4306], ["C", 0.6667, 0.8333, 0.4306], ["C", 0.5, 1.0, 0.4306], ["C", 0.6667, 0.3333, 0.4306], ["C", 0.8333, 0.6667, 0.4306], ["C", 0.8333, 0.1667, 0.4306], ["Si", 1.0, 0.5, 0.3882], ["Si", 0.1667, 0.8333, 0.3882], ["Si", 0.0, 0.0, 0.3882], ["Si", 0.1667, 0.3333, 0.3882], ["Si", 0.3333, 0.6667, 0.3882], ["Si", 0.3333, 0.1667, 0.3882], ["Si", 0.5, 0.5, 0.3882], ["Si", 0.6667, 0.8333, 0.3882], ["Si", 0.5, 1.0, 0.3882], ["Si", 0.6667, 0.3333, 0.3882], ["Si", 0.8333, 0.6667, 0.3882], ["Si", 0.8333, 0.1667, 0.3882], ["C", 0.1667, 0.6667, 0.3741], ["C", 0.3333, 0.0, 0.3741], ["C", 0.1667, 0.1667, 0.3741], ["C", 0.3333, 0.5, 0.3741], ["C", 0.5, 0.8333, 0.3741], ["C", 0.5, 0.3333, 0.3741], ["C", 0.6667, 0.6667, 0.3741], ["C", 0.8333, 0.0, 0.3741], ["C", 0.6667, 0.1667, 0.3741], ["C", 0.8333, 0.5, 0.3741], ["C", 0.0, 0.8333, 0.3741], ["C", 0.0, 0.3333, 0.3741], ["H", 0.1667, 0.6667, 0.3501], ["H", 0.3333, 0.0, 0.3501], ["H", 0.1667, 0.1667, 0.3501], ["H", 0.3333, 0.5, 0.3501], ["H", 0.5, 0.8333, 0.3501], ["H", 0.5, 0.3333, 0.3501], ["H", 0.6667, 0.6667, 0.3501], ["H", 0.8333, 0.0, 0.3501], ["H", 0.6667, 0.1667, 0.3501], ["H", 0.8333, 0.5, 0.3501], ["H", 0.0, 0.8333, 0.3501], ["H", 0.0, 0.3333, 0.3501], ["Si", 0.004, 0.5019, 0.9997], ["Si", 0.1694, 0.8355, 0.0005], ["Si", 0.004, 0.0033, 0.9997], ["Si", 0.167, 0.3356, 0.0013], ["Si", 0.3339, 0.671, 0.001], ["Si", 0.3316, 0.1671, 0.0012], ["Si", 0.4971, 0.5013, 0.0024], ["Si", 0.6703, 0.8365, 0.9997], ["Si", 0.5014, 0.0022, 0.0007], ["Si", 0.6639, 0.3327, 0.9998], ["Si", 0.833, 0.6659, 0.9968], ["Si", 0.8317, 0.1681, 0.0007], ["C", 0.1673, 0.6693, 0.0149], ["C", 0.3352, 0.0022, 0.0144], ["C", 0.1677, 0.169, 0.0148], ["C", 0.3329, 0.5038, 0.0152], ["C", 0.5033, 0.8359, 0.014], ["C", 0.4993, 0.3342, 0.0148], ["C", 0.6686, 0.6688, 0.0129], ["C", 0.8356, 0.0019, 0.0137], ["C", 0.6658, 0.1687, 0.0143], ["C", 0.8334, 0.5003, 0.0121], ["C", 0.9993, 0.8323, 0.0127], ["C", 0.9986, 0.3331, 0.0143], ["Si", 0.1665, 0.6671, 0.0565], ["Si", 0.3338, 0.0004, 0.0566], ["Si", 0.1667, 0.167, 0.0566], ["Si", 0.333, 0.5009, 0.0569], ["Si", 0.5007, 0.8336, 0.0564], ["Si", 0.4997, 0.333, 0.0567], ["Si", 0.6678, 0.6676, 0.0559], ["Si", 0.8339, 0.0003, 0.0561], ["Si", 0.6663, 0.1673, 0.0565], ["Si", 0.8335, 0.5002, 0.0555], ["Si", 0.9993, 0.8323, 0.0556], ["Si", 0.9994, 0.333, 0.0564], ["C", 0.1667, 0.5, 0.0704], ["C", 0.3333, 0.8333, 0.0704], ["C", 0.1667, 1.0, 0.0704], ["C", 0.3333, 0.3333, 0.0704], ["C", 0.5, 0.6667, 0.0704], ["C", 0.5, 0.1667, 0.0704], ["C", 0.6667, 0.5, 0.0704], ["C", 0.8333, 0.8333, 0.0704], ["C", 0.6667, 1.0, 0.0704], ["C", 0.8333, 0.3333, 0.0704], ["C", 0.0, 0.6667, 0.0704], ["C", 0.0, 0.1667, 0.0704], ["Si", 0.1667, 0.5, 0.1128], ["Si", 0.3333, 0.8333, 0.1128], ["Si", 0.1667, 1.0, 0.1128], ["Si", 0.3333, 0.3333, 0.1128], ["Si", 0.5, 0.6667, 0.1128], ["Si", 0.5, 0.1667, 0.1128], ["Si", 0.6667, 0.5, 0.1128], ["Si", 0.8333, 0.8333, 0.1128], ["Si", 0.6667, 1.0, 0.1128], ["Si", 0.8333, 0.3333, 0.1128], ["Si", 0.0, 0.6667, 0.1128], ["Si", 0.0, 0.1667, 0.1128], ["C", 0.1667, 0.6667, 0.1269], ["C", 0.3333, 0.0, 0.1269], ["C", 0.1667, 0.1667, 0.1269], ["C", 0.3333, 0.5, 0.1269], ["C", 0.5, 0.8333, 0.1269], ["C", 0.5, 0.3333, 0.1269], ["C", 0.6667, 0.6667, 0.1269], ["C", 0.8333, 0.0, 0.1269], ["C", 0.6667, 0.1667, 0.1269], ["C", 0.8333, 0.5, 0.1269], ["C", 0.0, 0.8333, 0.1269], ["C", 0.0, 0.3333, 0.1269], ["Si", 0.1667, 0.6667, 0.1692], ["Si", 0.3333, 0.0, 0.1692], ["Si", 0.1667, 0.1667, 0.1692], ["Si", 0.3333, 0.5, 0.1692], ["Si", 0.5, 0.8333, 0.1692], ["Si", 0.5, 0.3333, 0.1692], ["Si", 0.6667, 0.6667, 0.1692], ["Si", 0.8333, 0.0, 0.1692], ["Si", 0.6667, 0.1667, 0.1692], ["Si", 0.8333, 0.5, 0.1692], ["Si", 0.0, 0.8333, 0.1692], ["Si", 0.0, 0.3333, 0.1692], ["C", 1.0, 0.5, 0.1832], ["C", 0.1667, 0.8333, 0.1832], ["C", 0.0, 0.0, 0.1832], ["C", 0.1667, 0.3333, 0.1832], ["C", 0.3333, 0.6667, 0.1832], ["C", 0.3333, 0.1667, 0.1832], ["C", 0.5, 0.5, 0.1832], ["C", 0.6667, 0.8333, 0.1832], ["C", 0.5, 1.0, 0.1832], ["C", 0.6667, 0.3333, 0.1832], ["C", 0.8333, 0.6667, 0.1832], ["C", 0.8333, 0.1667, 0.1832], ["Si", 1.0, 0.5, 0.2256], ["Si", 0.1667, 0.8333, 0.2256], ["Si", 0.0, 0.0, 0.2256], ["Si", 0.1667, 0.3333, 0.2256], ["Si", 0.3333, 0.6667, 0.2256], ["Si", 0.3333, 0.1667, 0.2256], ["Si", 0.5, 0.5, 0.2256], ["Si", 0.6667, 0.8333, 0.2256], ["Si", 0.5, 1.0, 0.2256], ["Si", 0.6667, 0.3333, 0.2256], ["Si", 0.8333, 0.6667, 0.2256], ["Si", 0.8333, 0.1667, 0.2256], ["C", 0.1667, 0.6667, 0.2397], ["C", 0.3333, 0.0, 0.2397], ["C", 0.1667, 0.1667, 0.2397], ["C", 0.3333, 0.5, 0.2397], ["C", 0.5, 0.8333, 0.2397], ["C", 0.5, 0.3333, 0.2397], ["C", 0.6667, 0.6667, 0.2397], ["C", 0.8333, 0.0, 0.2397], ["C", 0.6667, 0.1667, 0.2397], ["C", 0.8333, 0.5, 0.2397], ["C", 0.0, 0.8333, 0.2397], ["C", 0.0, 0.3333, 0.2397], ["H", 0.1667, 0.6667, 0.2637], ["H", 0.3333, 0.0, 0.2637], ["H", 0.1667, 0.1667, 0.2637], ["H", 0.3333, 0.5, 0.2637], ["H", 0.5, 0.8333, 0.2637], ["H", 0.5, 0.3333, 0.2637], ["H", 0.6667, 0.6667, 0.2637], ["H", 0.8333, 0.0, 0.2637], ["H", 0.6667, 0.1667, 0.2637], ["H", 0.8333, 0.5, 0.2637], ["H", 0.0, 0.8333, 0.2637], ["H", 0.0, 0.3333, 0.2637], ["O", 0.5601, 0.8999, 0.7898], ["O", 0.4279, 0.9904, 0.8635], ["Ta", 0.2808, 0.3006, 0.7692], ["Ta", 0.6654, 0.735, 0.8464], ["O", 0.4126, 0.2303, 0.7478], ["Ta", 0.0248, 0.0239, 0.8254], ["O", 0.3323, 0.1712, 0.9637], ["O", 0.073, 0.1329, 0.9081], ["O", 0.472, 0.7664, 0.7345], ["O", 0.7443, 0.581, 0.7154], ["O", 0.2408, 0.945, 0.7647], ["O", 0.768, 0.4512, 0.8424], ["O", 0.0026, 0.1987, 0.6972], ["O", 0.6436, 0.3216, 0.6484], ["Ta", 0.4668, 0.1494, 0.6725], ["O", 0.0284, 0.5067, 0.964], ["O", 0.6832, 0.8597, 0.6503], ["O", 0.9625, 0.3632, 0.8598], ["O", 0.6029, 0.3077, 0.701], ["O", 0.6675, 0.39, 0.7786], ["O", 0.329, 0.4918, 0.9161], ["Ta", 0.5044, 0.3607, 0.9412], ["O", 0.9403, 0.1096, 0.8479], ["Ta", 0.9198, 0.2311, 0.7352], ["Ta", 0.8327, 0.6694, 0.9156], ["O", 0.3129, 0.861, 0.8171], ["O", 0.7652, 0.7386, 0.8809], ["O", 0.1906, 0.5487, 0.7041], ["Ta", 0.3731, 0.4131, 0.8814], ["O", 0.4013, 0.3101, 0.7995], ["Ta", 0.3258, 0.8414, 0.9335], ["O", 0.1924, 0.8515, 0.964], ["O", 0.5147, 0.4964, 0.6522], ["O", 0.8056, 0.1543, 0.9642], ["O", 0.8334, 0.6513, 0.6514], ["Ta", 0.8604, 0.767, 0.7315], ["Ta", 0.5856, 0.3772, 0.8215], ["O", 0.9999, 0.4983, 0.6506], ["O", 0.6801, 0.8523, 0.9618], ["O", 0.2797, 0.9647, 0.9107], ["O", 0.3315, 0.1366, 0.6448], ["O", 0.0231, 0.3638, 0.9137], ["Ta", 0.2297, 0.915, 0.8542], ["Ta", 0.9537, 0.5263, 0.8563], ["O", 0.1142, 0.7295, 0.866], ["O", 0.065, 0.8781, 0.7175], ["Ta", 0.1722, 0.4927, 0.9377], ["O", 0.3464, 0.2437, 0.6897], ["Ta", 0.2186, 0.3089, 0.6944], ["O", 0.3444, 0.6716, 0.6496], ["O", 0.6174, 0.8883, 0.8457], ["O", 0.6178, 0.5004, 0.9133], ["Ta", 0.6201, 0.277, 0.7452], ["Ta", 0.9887, 0.2128, 0.8855], ["Ta", 0.3007, 0.5907, 0.7426], ["O", 0.1205, 0.1554, 0.7926], ["Ta", 0.2444, 0.0319, 0.7299], ["O", 0.744, 0.0425, 0.7119], ["Ta", 0.8303, 0.0082, 0.6749], ["O", 0.8369, 0.8604, 0.698], ["O", 0.821, 0.6548, 0.9599], ["O", 0.193, 0.3327, 0.8658], ["O", 0.1995, 0.667, 0.7627], ["O", 0.1066, 0.3591, 0.7493], ["O", 0.4845, 0.4899, 0.9659], ["O", 0.0309, 0.5975, 0.8156], ["O", 0.6368, 0.3215, 0.9627], ["O", 0.7464, 0.8243, 0.7534], ["O", 0.3293, 0.6798, 0.9641], ["Sn", 0.6761, 0.4979, 0.6748], ["O", 0.8922, 0.5546, 0.897], ["O", 0.5059, 0.9953, 0.9633], ["O", 0.8418, 0.8601, 0.8211], ["O", 0.0167, 0.0124, 0.9639], ["O", 0.4736, 0.337, 0.8561], ["O", 0.6315, 0.5776, 0.8201], ["O", 0.5064, 0.8874, 0.9151], ["O", 0.1652, 0.164, 0.7332], ["O", 0.3453, 0.5032, 0.7754], ["O", 0.7963, 0.0795, 0.9046], ["O", 0.9533, 0.7214, 0.7654], ["Ta", 0.5189, 0.9785, 0.8271], ["Ta", 0.114, 0.7507, 0.7882], ["O", 0.9902, 0.0203, 0.6506], ["O", 0.4789, 0.5978, 0.863], ["O", 0.1542, 0.0437, 0.8584], ["O", 0.1745, 0.3526, 0.9653], ["Ta", 0.6431, 0.9348, 0.7526], ["Sn", 0.1588, 0.0384, 0.9321], ["Sn", 0.1741, 0.652, 0.6695], ["O", 0.352, 0.4518, 0.7209], ["O", 0.5829, 0.1722, 0.8191], ["O", 0.2073, 0.6688, 0.915], ["O", 0.8362, 0.1017, 0.7663], ["Ta", 0.6789, 0.9989, 0.9382], ["O", 0.1935, 0.3419, 0.6528], ["O", 0.1763, 0.8231, 0.6517], ["O", 0.5061, 0.0239, 0.6493], ["O", 0.8273, 0.3383, 0.7339], ["O", 0.5811, 0.0906, 0.7504], ["O", 0.8225, 0.154, 0.6495], ["O", 0.3735, 0.0099, 0.7032], ["O", 0.9974, 0.8449, 0.9159], ["O", 0.3634, 0.2584, 0.9112], ["O", 0.1011, 0.8854, 0.8169]]}, "definitions": "The barrier for holes is the channel's valence edge less the insulator's, and that for electrons is the insulator's conduction edge less the channel's. By our own rule, the glass's valence edge passes over one filled level for every 20 anions, which in oxides usually puts it 0.2 to 0.7 eV under the highest, and with nitrogen can put it further. Its conduction edge passes over up to as many empty levels that are spread over fewer than ten atoms.", "run_times": ["r²SCAN and HSE06 on the channel's crystal (8 atoms): 8 s on 16 vCPUs (Intel Xeon).", "melt, quench and vibrations of the glass with PET-MAD, 6 runs (100 atoms): 911 to 2,819 s each on 4 vCPUs (AMD EPYC, Intel Xeon).", "r²SCAN relaxation of the glass in the DFT code, 6 runs (100 atoms): 251 to 577 s each on 16 vCPUs (Intel Xeon).", "levels of the glass in the DFT code, once with HSE06 and twice with dielectric-dependent PBE0, 6 runs (100 atoms): 369 to 763 s each on 16 vCPUs (Intel Xeon).", "melt and quench of the insulator on the channel with PET-MAD, 10 runs (273 atoms): 1,019 to 1,316 s each on 16 vCPUs (AMD EPYC).", "r²SCAN relaxation of the stack in the DFT code, 10 runs (369 atoms): 295 to 936 s each on 16 vCPUs (Intel Xeon)."]}